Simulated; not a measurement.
{"series": "cyclo[C(CH3)(SiH)CHCHCHCH]* → (MeCp)* + SiH* (MeCp is methylcyclopentadienyl, C6H7), on the clean faces of conductors", "what_changes": "the face", "about": "These values are gathered from the members' own records, and the series may have further members that aren't given here. A pair of members is compared in the methods that have both. The methods disagree on it if two put it in opposite orders, each by more than any stated margin, and it's otherwise too close to tell if one is within that margin. Signs are counted likewise. A percentage is null where the mean size is within the margin. Agreement between methods doesn't show that they're right.", "quantities": [{"quantity": "the reaction's energy, in eV", "methods_and_checks": ["Plane-wave PAW DFT. rev-vdW-DF2 made the structures and vibrations, from starts that learned potentials proposed, and r²SCAN+rVV10, optB88-vdW and RPBE are single points on those structures. optB88-vdW is close kin to rev-vdW-DF2, so their agreement shows little, and RPBE has no dispersion, so it binds large fragments too weakly. A star marks what is adsorbed. Each fragment is alone in its cell on a clean face, where a film that grows is crowded and rough. Energies are electronic, with no zero-point energy unless they say so. Against 9 binding energies of H, O and small molecules on Ru, Rh and Ir, derived from measurements, the mean absolute error was 0.33 eV (29% of the mean size) in rev-vdW-DF2, 0.49 (43%) in r²SCAN+rVV10, 0.33 (29%) in optB88-vdW and 0.29 (25%) in RPBE. In rev-vdW-DF2, all of them were too strong. RPBE's error is mostly that of NH₃ and two alkanes, which it binds too weakly or not at all. In rev-vdW-DF2, 7 differences between them of over 0.2 eV (0.61 on average) were 25% off, and 100% had the right sign. So rev-vdW-DF2 missed our pass mark (0.2 eV and 25%, with differences under 50% off and 85% right in sign). Trends between faces are barely tested. No measured case had a halogen, a precursor or a large ligand, or was on Mo or a compound."], "members": [{"member": "HfSi(210)", "rev-vdW-DF2": -0.59, "r²SCAN+rVV10": -0.51, "optB88-vdW": -0.61, "RPBE": -0.45}, {"member": "PtSi(011)", "rev-vdW-DF2": 0.13, "r²SCAN+rVV10": 0.11, "optB88-vdW": 0.15, "RPBE": -0.04}, {"member": "ScSi(010)", "rev-vdW-DF2": -1.61, "r²SCAN+rVV10": -1.76, "optB88-vdW": -1.62, "RPBE": -1.62}, {"member": "ZrSi₂(021)", "rev-vdW-DF2": -0.63, "r²SCAN+rVV10": -0.7, "optB88-vdW": -0.67, "RPBE": -0.69}], "agreement": {"margin": 0.05, "all methods but RPBE": {"on_each_member's_sign": {"agree": 4, "disagree": 0}, "on_each_pair's_order": {"agree": 5, "disagree": 0, "too_close_to_tell": 1}}, "all methods": {"on_each_member's_sign": {"agree": 3, "disagree": 0, "too_close_to_tell": 1}, "on_each_pair's_order": {"agree": 5, "disagree": 0, "too_close_to_tell": 1}}, "r²SCAN+rVV10 against rev-vdW-DF2": {"on_each_member's_sign": {"agree": 4, "disagree": 0}, "on_each_pair's_order": {"agree": 5, "disagree": 0, "too_close_to_tell": 1}, "mean_difference": -0.04, "mean_absolute_difference_as_percent_of_the_mean_size": 10.8, "mean_absolute_difference_in_changes_between_members_as_percent_of_their_mean_size": 14.1}, "optB88-vdW against rev-vdW-DF2": {"on_each_member's_sign": {"agree": 4, "disagree": 0}, "on_each_pair's_order": {"agree": 5, "disagree": 0, "too_close_to_tell": 1}, "mean_difference": -0.0125, "mean_absolute_difference_as_percent_of_the_mean_size": 3.0, "mean_absolute_difference_in_changes_between_members_as_percent_of_their_mean_size": 3.6}, "RPBE against rev-vdW-DF2": {"on_each_member's_sign": {"agree": 3, "disagree": 0, "too_close_to_tell": 1}, "on_each_pair's_order": {"agree": 5, "disagree": 0, "too_close_to_tell": 1}, "mean_difference": -0.025, "mean_absolute_difference_as_percent_of_the_mean_size": 12.8, "mean_absolute_difference_in_changes_between_members_as_percent_of_their_mean_size": 18.6}}}, {"quantity": "the barrier, as the rise from the reactants to the highest of them, the top and the products, in eV", "methods_and_checks": ["Plane-wave PAW DFT. rev-vdW-DF2 made the structures and vibrations, from starts that learned potentials proposed, and r²SCAN+rVV10, optB88-vdW and RPBE are single points on those structures. optB88-vdW is close kin to rev-vdW-DF2, so their agreement shows little, and RPBE has no dispersion, so it binds large fragments too weakly. A star marks what is adsorbed. Each fragment is alone in its cell on a clean face, where a film that grows is crowded and rough. Energies are electronic, with no zero-point energy unless they say so. Against 15 barriers of small molecules on Ru, Rh, Ir and NiAl, derived from measurements (three are those of functionals that match molecular beams, one of them RPBE), the mean absolute error was 0.41 eV (46% of the mean size) in rev-vdW-DF2, 0.50 (55%) in r²SCAN+rVV10, 0.35 (39%) in optB88-vdW and 0.16 (18%) in RPBE. On average rev-vdW-DF2 put the 7 from the gas 0.56 eV (77%) too low, the 5 splittings on the surface 0.29 eV (31%) too low and the 3 recombinations 0.28 eV (22%) too high. In rev-vdW-DF2, 29 differences between them of over 0.2 eV (0.87 on average) were 58% off, and 86% had the right sign. So rev-vdW-DF2 missed our pass mark (0.2 eV and 25%, with differences under 50% off and 85% right in sign). RPBE met it. Trends between faces are barely tested. No measured case had a halogen, a precursor or a large ligand, or was on Mo or a silicide."], "members": [{"member": "HfSi(210)", "rev-vdW-DF2": 0.55, "r²SCAN+rVV10": 0.65, "optB88-vdW": 0.53, "RPBE": 0.58}, {"member": "PtSi(011)", "rev-vdW-DF2": 0.62, "r²SCAN+rVV10": 0.68, "optB88-vdW": 0.58, "RPBE": 0.47}, {"member": "ScSi(010)", "rev-vdW-DF2": 0.24, "r²SCAN+rVV10": 0.28, "optB88-vdW": 0.27, "RPBE": 0.28}, {"member": "ZrSi₂(021)", "rev-vdW-DF2": 0.3, "r²SCAN+rVV10": 0.39, "optB88-vdW": 0.27, "RPBE": 0.24}], "agreement": {"margin": 0.05, "all methods but RPBE": {"on_each_member's_sign": {"agree": 4, "disagree": 0}, "on_each_pair's_order": {"agree": 4, "disagree": 0, "too_close_to_tell": 2}}, "all methods": {"on_each_member's_sign": {"agree": 4, "disagree": 0}, "on_each_pair's_order": {"agree": 4, "disagree": 1, "too_close_to_tell": 1}}, "r²SCAN+rVV10 against rev-vdW-DF2": {"on_each_member's_sign": {"agree": 4, "disagree": 0}, "on_each_pair's_order": {"agree": 5, "disagree": 0, "too_close_to_tell": 1}, "mean_difference": 0.0725, "mean_absolute_difference_as_percent_of_the_mean_size": 17.0, "mean_absolute_difference_in_changes_between_members_as_percent_of_their_mean_size": 15.1}, "optB88-vdW against rev-vdW-DF2": {"on_each_member's_sign": {"agree": 4, "disagree": 0}, "on_each_pair's_order": {"agree": 4, "disagree": 0, "too_close_to_tell": 2}, "mean_difference": -0.015, "mean_absolute_difference_as_percent_of_the_mean_size": 7.0, "mean_absolute_difference_in_changes_between_members_as_percent_of_their_mean_size": 15.8}, "RPBE against rev-vdW-DF2": {"on_each_member's_sign": {"agree": 4, "disagree": 0}, "on_each_pair's_order": {"agree": 4, "disagree": 1, "too_close_to_tell": 1}, "mean_difference": -0.035, "mean_absolute_difference_as_percent_of_the_mean_size": 16.4, "mean_absolute_difference_in_changes_between_members_as_percent_of_their_mean_size": 47.5}}}]}